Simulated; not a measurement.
{"material": "amorphous AlGaO₃ on GaN", "family": "amorphous insulators on GaN and silicon carbide", "design": {"channel": "GaN", "host": "Ga", "guest": "Al", "share": 0.5, "nitrogen": 0}, "what": "one periodic stack of amorphous AlGaO₃ and GaN(0001), with two interfaces", "formula": "Al26Ga146H18N120O87", "method": "Quenched from the melt with the learned potential PET-MAD, and partly relaxed in r²SCAN with the channel's inner planes held. The barriers use this stack's line-up, HSE06 edges for the channel, and dielectric-dependent PBE0 edges for the vibrating glass. The channel is two mirrored halves, whose backs are capped with hydrogen and face each other across a gap.", "check_against_measurements": {"summary": "Barriers for holes were compared with 18 photoemission values from three groups, mostly of simple oxides on GaN. A change of insulator within one group's values was 0.63 eV off, against 1.03 eV for predicting no change, but among the metal oxides alone it was hardly better than predicting no change. Barriers for electrons failed the same check (1.6 eV off, no better than no change), and oxynitrides, the interface's own dipole and the other properties are unchecked.", "properties": {"barrier for holes": {"bar": "missed, with an error in a change of 0.63 eV, where 0.5 was allowed and predicting no change gives 1.03", "least_change_taken_as_resolved": "0.65 eV"}}, "failed": {"barrier for electrons": "an error in a change of 1.63 eV, against a bar of 0.50 and 1.60 for predicting no change"}}, "caveats": ["The hybrid's gaps of these glasses can miss those of real films by about 2 eV either way. Silica's is 9.9 eV against a measured 8.9 (Afanas'ev and Stesmans, 2000), and MgO's barriers on GaN are 2.3 eV for holes and 0.1 for electrons, against a measured 1.2 and 2.8 (Supardan and colleagues, 2019)."], "caution": "Some of these results are doubtful; see the notes after them.", "against_photoemission": "This very pair wasn't compared. In the check's Al₂O₃ on GaN, the insulator's conduction edge over the channel's valence edge is 0.13 eV above the median of 3 series of measurements (whose values span 0.8 eV), and the barrier for holes is within 0.1 eV of the median of 2 series of measurements (whose values span 0.8 eV). In the check's Al₀.₆₄Ti₀.₃₆O₁.₆₈ on GaN, the insulator's conduction edge over the channel's valence edge is 1.55 eV above one group's measured value, and the barrier for holes is 0.66 eV above one group's measured value. In the check's Ga₂O₃ on GaN, the insulator's conduction edge over the channel's valence edge is 0.38 eV below one group's measured value, and the barrier for holes is within 0.1 eV of one group's measured value. This design may miss by another amount.", "quench_ps": 13.8, "barriers_ev": {"electrons": 1.357, "holes": 1.316}, "r2scan_gap_at_one_k_point_ev": 1.968, "largest_force_left_ev_angstrom": 0.075, "structure_from_learned_potential": {"lattice_angstrom": [[9.567, 5.524, 0.0], [-9.567, 5.524, 0.0], [0.0, 0.0, 47.655]], "sites_fractional": [["Ga", 0.9969, 0.4993, 0.5881], ["Ga", 0.1651, 0.8311, 0.5898], ["Ga", 0.0054, 0.0007, 0.5852], ["Ga", 0.1693, 0.3378, 0.5862], ["Ga", 0.3385, 0.672, 0.5905], ["Ga", 0.3405, 0.173, 0.5883], ["Ga", 0.5022, 0.5025, 0.5888], ["Ga", 0.6692, 0.8317, 0.5879], ["Ga", 0.5001, 0.0042, 0.588], ["Ga", 0.6668, 0.3347, 0.5893], ["Ga", 0.8339, 0.6667, 0.5893], ["Ga", 0.8362, 0.1675, 0.588], ["N", 0.1676, 0.6643, 0.5759], ["N", 0.3312, 0.0014, 0.5755], ["N", 0.1722, 0.1705, 0.5745], ["N", 0.3366, 0.5046, 0.5755], ["N", 0.5057, 0.8394, 0.5754], ["N", 0.5037, 0.3367, 0.5748], ["N", 0.6683, 0.6669, 0.5745], ["N", 0.8358, 0.0014, 0.5748], ["N", 0.6702, 0.1696, 0.5759], ["N", 0.8318, 0.5003, 0.5751], ["N", 0.9996, 0.8311, 0.5749], ["N", 0.0003, 0.3338, 0.5745], ["Ga", 0.1672, 0.6662, 0.5349], ["Ga", 0.3323, 0.9999, 0.5345], ["Ga", 0.168, 0.1674, 0.5337], ["Ga", 0.3346, 0.5017, 0.5345], ["Ga", 0.5006, 0.834, 0.5345], ["Ga", 0.5006, 0.334, 0.5342], ["Ga", 0.6672, 0.6665, 0.5342], ["Ga", 0.8328, 1.0, 0.5339], ["Ga", 0.6671, 0.1673, 0.5345], ["Ga", 0.8328, 0.5, 0.5344], ["Ga", 0.9999, 0.8319, 0.5341], ["Ga", 0.9998, 0.3335, 0.5338], ["N", 0.0, 0.5, 0.5208], ["N", 0.1667, 0.8333, 0.5208], ["N", 0.0, 0.0, 0.5208], ["N", 0.1667, 0.3333, 0.5208], ["N", 0.3333, 0.6667, 0.5208], ["N", 0.3333, 0.1667, 0.5208], ["N", 0.5, 0.5, 0.5208], ["N", 0.6667, 0.8333, 0.5208], ["N", 0.5, 0.0, 0.5208], ["N", 0.6667, 0.3333, 0.5208], ["N", 0.8333, 0.6667, 0.5208], ["N", 0.8333, 0.1667, 0.5208], ["Ga", 0.0, 0.5, 0.4798], ["Ga", 0.1667, 0.8333, 0.4798], ["Ga", 0.0, 0.0, 0.4798], ["Ga", 0.1667, 0.3333, 0.4798], ["Ga", 0.3333, 0.6667, 0.4798], ["Ga", 0.3333, 0.1667, 0.4798], ["Ga", 0.5, 0.5, 0.4798], ["Ga", 0.6667, 0.8333, 0.4798], ["Ga", 0.5, 0.0, 0.4798], ["Ga", 0.6667, 0.3333, 0.4798], ["Ga", 0.8333, 0.6667, 0.4798], ["Ga", 0.8333, 0.1667, 0.4798], ["N", 0.1667, 0.6667, 0.4663], ["N", 0.3333, 1.0, 0.4663], ["N", 0.1667, 0.1667, 0.4663], ["N", 0.3333, 0.5, 0.4663], ["N", 0.5, 0.8333, 0.4663], ["N", 0.5, 0.3333, 0.4663], ["N", 0.6667, 0.6667, 0.4663], ["N", 0.8333, 1.0, 0.4663], ["N", 0.6667, 0.1667, 0.4663], ["N", 0.8333, 0.5, 0.4663], ["N", 0.0, 0.8333, 0.4663], ["N", 1.0, 0.3333, 0.4663], ["Ga", 0.1667, 0.6667, 0.4253], ["Ga", 0.3333, 1.0, 0.4253], ["Ga", 0.1667, 0.1667, 0.4253], ["Ga", 0.3333, 0.5, 0.4253], ["Ga", 0.5, 0.8333, 0.4253], ["Ga", 0.5, 0.3333, 0.4253], ["Ga", 0.6667, 0.6667, 0.4253], ["Ga", 0.8333, 1.0, 0.4253], ["Ga", 0.6667, 0.1667, 0.4253], ["Ga", 0.8333, 0.5, 0.4253], ["Ga", 0.0, 0.8333, 0.4253], ["Ga", 1.0, 0.3333, 0.4253], ["N", 0.0, 0.5, 0.4118], ["N", 0.1667, 0.8333, 0.4118], ["N", 0.0, 0.0, 0.4118], ["N", 0.1667, 0.3333, 0.4118], ["N", 0.3333, 0.6667, 0.4118], ["N", 0.3333, 0.1667, 0.4118], ["N", 0.5, 0.5, 0.4118], ["N", 0.6667, 0.8333, 0.4118], ["N", 0.5, 0.0, 0.4118], ["N", 0.6667, 0.3333, 0.4118], ["N", 0.8333, 0.6667, 0.4118], ["N", 0.8333, 0.1667, 0.4118], ["Ga", 0.0, 0.5, 0.3708], ["Ga", 0.1667, 0.8333, 0.3708], ["Ga", 0.0, 0.0, 0.3708], ["Ga", 0.1667, 0.3333, 0.3708], ["Ga", 0.3333, 0.6667, 0.3708], ["Ga", 0.3333, 0.1667, 0.3708], ["Ga", 0.5, 0.5, 0.3708], ["Ga", 0.6667, 0.8333, 0.3708], ["Ga", 0.5, 0.0, 0.3708], ["Ga", 0.6667, 0.3333, 0.3708], ["Ga", 0.8333, 0.6667, 0.3708], ["Ga", 0.8333, 0.1667, 0.3708], ["N", 0.1667, 0.6667, 0.3573], ["N", 0.3333, 1.0, 0.3573], ["N", 0.1667, 0.1667, 0.3573], ["N", 0.3333, 0.5, 0.3573], ["N", 0.5, 0.8333, 0.3573], ["N", 0.5, 0.3333, 0.3573], ["N", 0.6667, 0.6667, 0.3573], ["N", 0.8333, 1.0, 0.3573], ["N", 0.6667, 0.1667, 0.3573], ["N", 0.8333, 0.5, 0.3573], ["N", 0.0, 0.8333, 0.3573], ["N", 1.0, 0.3333, 0.3573], ["H", 0.3333, 1.0, 0.3359], ["H", 0.1667, 0.1667, 0.3359], ["H", 0.3333, 0.5, 0.3359], ["H", 0.5, 0.8333, 0.3359], ["H", 0.6667, 0.6667, 0.3359], ["H", 0.6667, 0.1667, 0.3359], ["H", 0.8333, 0.5, 0.3359], ["H", 0.0, 0.8333, 0.3359], ["H", 1.0, 0.3333, 0.3359], ["Ga", 0.001, 0.4986, 0.0052], ["Ga", 0.1591, 0.8271, 0.9988], ["Ga", 0.9924, 0.9927, 0.9989], ["Ga", 0.1717, 0.3394, 0.9973], ["Ga", 0.3392, 0.6692, 0.9996], ["Ga", 0.3324, 0.1666, 0.0061], ["Ga", 0.5004, 0.5034, 0.0007], ["Ga", 0.6687, 0.8405, 0.9994], ["Ga", 0.5038, 0.0058, 0.9989], ["Ga", 0.6669, 0.3299, 0.9991], ["Ga", 0.8341, 0.6648, 0.001], ["Ga", 0.8306, 0.1729, 0.9974], ["N", 0.1704, 0.6658, 0.0133], ["N", 0.3302, 0.9967, 0.012], ["N", 0.1626, 0.165, 0.0113], ["N", 0.3352, 0.5021, 0.0139], ["N", 0.5008, 0.8382, 0.0134], ["N", 0.5, 0.3347, 0.0138], ["N", 0.6682, 0.671, 0.0131], ["N", 0.8354, 0.0082, 0.0127], ["N", 0.6638, 0.1674, 0.0144], ["N", 0.8324, 0.4962, 0.0139], ["N", 0.9974, 0.8324, 0.0147], ["N", 0.0039, 0.3329, 0.013], ["Ga", 0.1686, 0.6676, 0.0547], ["Ga", 0.3335, 0.9979, 0.0545], ["Ga", 0.164, 0.1665, 0.0542], ["Ga", 0.3334, 0.5004, 0.0544], ["Ga", 0.5007, 0.8342, 0.0541], ["Ga", 0.5018, 0.335, 0.0551], ["Ga", 0.6671, 0.668, 0.0542], ["Ga", 0.8333, 0.0013, 0.0537], ["Ga", 0.6666, 0.1665, 0.0544], ["Ga", 0.8324, 0.4994, 0.0552], ["Ga", 0.9998, 0.8336, 0.0547], ["Ga", 0.0, 0.3313, 0.0544], ["N", 0.0, 0.5, 0.0679], ["N", 0.1667, 0.8333, 0.0679], ["N", 0.0, 0.0, 0.0679], ["N", 0.1667, 0.3333, 0.0679], ["N", 0.3333, 0.6667, 0.0679], ["N", 0.3333, 0.1667, 0.0679], ["N", 0.5, 0.5, 0.0679], ["N", 0.6667, 0.8333, 0.0679], ["N", 0.5, 0.0, 0.0679], ["N", 0.6667, 0.3333, 0.0679], ["N", 0.8333, 0.6667, 0.0679], ["N", 0.8333, 0.1667, 0.0679], ["Ga", 0.0, 0.5, 0.109], ["Ga", 0.1667, 0.8333, 0.109], ["Ga", 0.0, 0.0, 0.109], ["Ga", 0.1667, 0.3333, 0.109], ["Ga", 0.3333, 0.6667, 0.109], ["Ga", 0.3333, 0.1667, 0.109], ["Ga", 0.5, 0.5, 0.109], ["Ga", 0.6667, 0.8333, 0.109], ["Ga", 0.5, 0.0, 0.109], ["Ga", 0.6667, 0.3333, 0.109], ["Ga", 0.8333, 0.6667, 0.109], ["Ga", 0.8333, 0.1667, 0.109], ["N", 0.1667, 0.6667, 0.1224], ["N", 0.3333, 1.0, 0.1224], ["N", 0.1667, 0.1667, 0.1224], ["N", 0.3333, 0.5, 0.1224], ["N", 0.5, 0.8333, 0.1224], ["N", 0.5, 0.3333, 0.1224], ["N", 0.6667, 0.6667, 0.1224], ["N", 0.8333, 1.0, 0.1224], ["N", 0.6667, 0.1667, 0.1224], ["N", 0.8333, 0.5, 0.1224], ["N", 0.0, 0.8333, 0.1224], ["N", 1.0, 0.3333, 0.1224], ["Ga", 0.1667, 0.6667, 0.1635], ["Ga", 0.3333, 1.0, 0.1635], ["Ga", 0.1667, 0.1667, 0.1635], ["Ga", 0.3333, 0.5, 0.1635], ["Ga", 0.5, 0.8333, 0.1635], ["Ga", 0.5, 0.3333, 0.1635], ["Ga", 0.6667, 0.6667, 0.1635], ["Ga", 0.8333, 1.0, 0.1635], ["Ga", 0.6667, 0.1667, 0.1635], ["Ga", 0.8333, 0.5, 0.1635], ["Ga", 0.0, 0.8333, 0.1635], ["Ga", 1.0, 0.3333, 0.1635], ["N", 0.0, 0.5, 0.1769], ["N", 0.1667, 0.8333, 0.1769], ["N", 0.0, 0.0, 0.1769], ["N", 0.1667, 0.3333, 0.1769], ["N", 0.3333, 0.6667, 0.1769], ["N", 0.3333, 0.1667, 0.1769], ["N", 0.5, 0.5, 0.1769], ["N", 0.6667, 0.8333, 0.1769], ["N", 0.5, 0.0, 0.1769], ["N", 0.6667, 0.3333, 0.1769], ["N", 0.8333, 0.6667, 0.1769], ["N", 0.8333, 0.1667, 0.1769], ["Ga", 0.0, 0.5, 0.218], ["Ga", 0.1667, 0.8333, 0.218], ["Ga", 0.0, 0.0, 0.218], ["Ga", 0.1667, 0.3333, 0.218], ["Ga", 0.3333, 0.6667, 0.218], ["Ga", 0.3333, 0.1667, 0.218], ["Ga", 0.5, 0.5, 0.218], ["Ga", 0.6667, 0.8333, 0.218], ["Ga", 0.5, 0.0, 0.218], ["Ga", 0.6667, 0.3333, 0.218], ["Ga", 0.8333, 0.6667, 0.218], ["Ga", 0.8333, 0.1667, 0.218], ["N", 0.1667, 0.6667, 0.2314], ["N", 0.3333, 1.0, 0.2314], ["N", 0.1667, 0.1667, 0.2314], ["N", 0.3333, 0.5, 0.2314], ["N", 0.5, 0.8333, 0.2314], ["N", 0.5, 0.3333, 0.2314], ["N", 0.6667, 0.6667, 0.2314], ["N", 0.8333, 1.0, 0.2314], ["N", 0.6667, 0.1667, 0.2314], ["N", 0.8333, 0.5, 0.2314], ["N", 0.0, 0.8333, 0.2314], ["N", 1.0, 0.3333, 0.2314], ["H", 0.3333, 1.0, 0.2528], ["H", 0.1667, 0.1667, 0.2528], ["H", 0.3333, 0.5, 0.2528], ["H", 0.5, 0.8333, 0.2528], ["H", 0.6667, 0.6667, 0.2528], ["H", 0.6667, 0.1667, 0.2528], ["H", 0.8333, 0.5, 0.2528], ["H", 0.0, 0.8333, 0.2528], ["H", 1.0, 0.3333, 0.2528], ["O", 0.3866, 0.3193, 0.7605], ["Ga", 0.2184, 0.8547, 0.899], ["O", 0.3483, 0.0128, 0.8763], ["O", 0.692, 0.0822, 0.9138], ["O", 0.2001, 0.3693, 0.9602], ["O", 0.5785, 0.9713, 0.6686], ["O", 0.7183, 0.8125, 0.7571], ["Al", 0.0193, 0.4984, 0.6946], ["O", 0.2168, 0.8817, 0.7693], ["O", 0.6104, 0.2524, 0.8573], ["Ga", 0.3537, 0.5116, 0.9447], ["Ga", 0.578, 0.3573, 0.8863], ["Al", 0.3893, 0.7109, 0.899], ["O", 0.4349, 0.5441, 0.8428], ["O", 0.6251, 0.7333, 0.6751], ["O", 0.8546, 0.1512, 0.6284], ["Al", 0.6851, 0.9131, 0.6844], ["Ga", 0.803, 0.4796, 0.6494], ["O", 0.4811, 0.359, 0.8125], ["O", 0.0989, 0.0204, 0.8682], ["Ga", 0.4385, 0.9411, 0.8542], ["Al", 0.916, 0.4341, 0.8055], ["Al", 0.6919, 0.9457, 0.892], ["Ga", 0.5915, 0.351, 0.7749], ["O", 0.0598, 0.8776, 0.6786], ["O", 0.755, 0.3051, 0.6745], ["O", 0.8693, 0.251, 0.8669], ["Ga", 0.2933, 0.7424, 0.7088], ["O", 0.5582, 0.8096, 0.9145], ["Al", 0.6759, 0.1898, 0.9404], ["O", 0.3861, 0.431, 0.6773], ["O", 0.3459, 0.5341, 0.9052], ["O", 0.52, 0.9124, 0.7665], ["O", 0.6617, 0.508, 0.6686], ["O", 0.7246, 0.8325, 0.6256], ["O", 0.4284, 0.5989, 0.7757], ["Ga", 0.9996, 0.3318, 0.6416], ["Al", 0.9699, 0.9094, 0.8934], ["Ga", 0.9448, 0.5579, 0.7444], ["O", 0.6564, 0.5512, 0.7842], ["Al", 0.6774, 0.6578, 0.6448], ["Ga", 0.4079, 0.8517, 0.6466], ["Al", 0.3317, 0.2152, 0.7952], ["O", 0.6047, 0.7582, 0.8114], ["O", 0.1414, 0.7318, 0.8703], ["O", 0.3961, 0.9265, 0.7184], ["Ga", 0.5972, 0.1569, 0.6543], ["Al", 0.4977, 0.5939, 0.6945], ["O", 0.8193, 0.2304, 0.963], ["Al", 0.1894, 0.1855, 0.7435], ["Al", 0.9914, 0.179, 0.7933], ["O", 0.5264, 0.5198, 0.6268], ["Al", 0.725, 0.66, 0.8852], ["O", 0.6629, 0.5145, 0.8596], ["O", 0.4002, 0.7566, 0.8641], ["O", 0.7307, 0.3492, 0.7988], ["O", 0.9734, 0.0932, 0.826], ["O", 0.9178, 0.7121, 0.7509], ["Al", 0.5637, 0.9995, 0.7339], ["Ga", 0.3959, 0.0941, 0.7087], ["Al", 0.8601, 0.9949, 0.6384], ["O", 0.3858, 0.6853, 0.9616], ["O", 0.8286, 0.7682, 0.9204], ["O", 0.3326, 0.8078, 0.9188], ["O", 0.2196, 0.3493, 0.7272], ["O", 0.9415, 0.4431, 0.6253], ["Ga", 0.9936, 0.6981, 0.8496], ["O", 0.0907, 0.8911, 0.9161], ["Al", 0.8093, 0.9035, 0.9384], ["O", 0.384, 0.289, 0.8798], ["O", 0.8674, 0.9918, 0.9049], ["O", 0.6227, 0.0094, 0.8646], ["Ga", 0.4895, 0.3634, 0.6528], ["O", 0.8585, 0.1071, 0.7697], ["Al", 0.7045, 0.1889, 0.8807], ["O", 0.1487, 0.1787, 0.7805], ["O", 0.4829, 0.0219, 0.6263], ["Ga", 0.7155, 0.3297, 0.712], ["Ga", 0.388, 0.9641, 0.7856], ["Al", 0.064, 0.0012, 0.8312], ["O", 0.3451, 0.2217, 0.627], ["O", 0.9013, 0.4016, 0.7219], ["O", 0.1391, 0.1845, 0.6758], ["O", 0.4683, 0.1901, 0.675], ["O", 0.2503, 0.111, 0.8261], ["O", 0.7109, 0.4426, 0.7414], ["Ga", 0.3901, 0.4789, 0.7461], ["Ga", 0.5378, 0.7383, 0.8465], ["O", 0.0194, 0.021, 0.6245], ["Ga", 0.513, 0.5435, 0.8072], ["O", 0.8246, 0.6329, 0.9629], ["O", 0.381, 0.7014, 0.6273], ["O", 0.5057, 0.5039, 0.9617], ["O", 0.896, 0.7588, 0.8708], ["Al", 0.5651, 0.7842, 0.7772], ["O", 0.3986, 0.8996, 0.8186], ["O", 0.3776, 0.6363, 0.7098], ["O", 0.4455, 0.1518, 0.7811], ["O", 0.9506, 0.9339, 0.9617], ["O", 0.1504, 0.3265, 0.6255], ["O", 0.0171, 0.8286, 0.8178], ["O", 0.6261, 0.5152, 0.91], ["O", 0.989, 0.324, 0.8108], ["O", 0.0059, 0.573, 0.7811], ["O", 0.6718, 0.8772, 0.9614], ["Al", 0.9757, 0.7925, 0.9454], ["O", 0.8209, 0.6443, 0.628], ["O", 0.5227, 0.0192, 0.96], ["O", 0.8614, 0.9879, 0.6747], ["O", 0.8967, 0.5222, 0.8347], ["O", 0.6978, 0.9752, 0.7194], ["O", 0.6374, 0.3268, 0.9611], ["O", 0.2442, 0.0997, 0.7196], ["O", 0.1064, 0.7798, 0.9636], ["Al", 0.2856, 0.1231, 0.8634], ["Ga", 0.1729, 0.1776, 0.6387], ["Ga", 0.0484, 0.0118, 0.6953], ["O", 0.6743, 0.7845, 0.8727], ["Al", 0.2123, 0.3555, 0.69], ["Al", 0.8303, 0.9879, 0.7443], ["Ga", 0.6853, 0.4036, 0.8331], ["O", 0.561, 0.5661, 0.7262], ["O", 0.115, 0.6274, 0.7205], ["Al", 0.4991, 0.8599, 0.9445], ["Ga", 0.6595, 0.4944, 0.9463], ["O", 0.1584, 0.3183, 0.8592], ["O", 0.0, 0.0501, 0.7298], ["Ga", 0.0474, 0.7691, 0.7829], ["Ga", 0.3283, 0.4226, 0.8715], ["O", 0.0845, 0.4007, 0.6771], ["O", 0.6614, 0.281, 0.9089], ["O", 0.6438, 0.3218, 0.6285], ["O", 0.9709, 0.5891, 0.6709], ["Al", 0.9939, 0.2512, 0.8466], ["O", 0.5793, 0.1648, 0.7269], ["Al", 0.0993, 0.7681, 0.6607], ["O", 0.1571, 0.8133, 0.6267], ["O", 0.2627, 0.7824, 0.6726], ["Ga", 0.7211, 0.6404, 0.7505]]}, "structure_after_r2scan": {"lattice_angstrom": [[9.567, 5.524, 0.0], [-9.567, 5.524, 0.0], [0.0, 0.0, 47.655]], "sites_fractional": [["Ga", 0.9968, 0.4984, 0.5883], ["Ga", 0.1654, 0.8311, 0.5898], ["Ga", 0.0056, 0.0008, 0.5855], ["Ga", 0.169, 0.3377, 0.5866], ["Ga", 0.3387, 0.6721, 0.5907], ["Ga", 0.3403, 0.1726, 0.5887], ["Ga", 0.5026, 0.5024, 0.5889], ["Ga", 0.6696, 0.8311, 0.5881], ["Ga", 0.5005, 0.004, 0.5882], ["Ga", 0.6666, 0.3341, 0.5896], ["Ga", 0.8341, 0.6663, 0.5893], ["Ga", 0.8359, 0.1668, 0.5881], ["N", 0.1674, 0.664, 0.576], ["N", 0.3318, 0.0016, 0.5756], ["N", 0.1724, 0.1707, 0.5747], ["N", 0.3366, 0.5044, 0.5758], ["N", 0.5061, 0.8393, 0.5755], ["N", 0.5035, 0.3362, 0.575], ["N", 0.6687, 0.6667, 0.5746], ["N", 0.836, 0.0011, 0.5748], ["N", 0.6703, 0.1694, 0.5759], ["N", 0.8319, 0.4998, 0.5752], ["N", 0.9999, 0.8314, 0.575], ["N", 0.0001, 0.3331, 0.5746], ["Ga", 0.1671, 0.6662, 0.535], ["Ga", 0.3325, 0.0001, 0.5346], ["Ga", 0.1683, 0.1676, 0.5338], ["Ga", 0.3346, 0.5017, 0.5346], ["Ga", 0.5007, 0.834, 0.5346], ["Ga", 0.5007, 0.334, 0.5343], ["Ga", 0.6672, 0.6665, 0.5342], ["Ga", 0.8329, 0.9999, 0.534], ["Ga", 0.6671, 0.1673, 0.5346], ["Ga", 0.8328, 0.5, 0.5345], ["Ga", 0.9998, 0.8319, 0.5342], ["Ga", 0.9998, 0.3335, 0.5339], ["N", 0.0, 0.5, 0.5208], ["N", 0.1667, 0.8333, 0.5208], ["N", 0.0, 0.0, 0.5208], ["N", 0.1667, 0.3333, 0.5208], ["N", 0.3333, 0.6667, 0.5208], ["N", 0.3333, 0.1667, 0.5208], ["N", 0.5, 0.5, 0.5208], ["N", 0.6667, 0.8333, 0.5208], ["N", 0.5, 0.0, 0.5208], ["N", 0.6667, 0.3333, 0.5208], ["N", 0.8333, 0.6667, 0.5208], ["N", 0.8333, 0.1667, 0.5208], ["Ga", 0.0, 0.5, 0.4798], ["Ga", 0.1667, 0.8333, 0.4798], ["Ga", 0.0, 0.0, 0.4798], ["Ga", 0.1667, 0.3333, 0.4798], ["Ga", 0.3333, 0.6667, 0.4798], ["Ga", 0.3333, 0.1667, 0.4798], ["Ga", 0.5, 0.5, 0.4798], ["Ga", 0.6667, 0.8333, 0.4798], ["Ga", 0.5, 0.0, 0.4798], ["Ga", 0.6667, 0.3333, 0.4798], ["Ga", 0.8333, 0.6667, 0.4798], ["Ga", 0.8333, 0.1667, 0.4798], ["N", 0.1667, 0.6667, 0.4663], ["N", 0.3333, 1.0, 0.4663], ["N", 0.1667, 0.1667, 0.4663], ["N", 0.3333, 0.5, 0.4663], ["N", 0.5, 0.8333, 0.4663], ["N", 0.5, 0.3333, 0.4663], ["N", 0.6667, 0.6667, 0.4663], ["N", 0.8333, 1.0, 0.4663], ["N", 0.6667, 0.1667, 0.4663], ["N", 0.8333, 0.5, 0.4663], ["N", 0.0, 0.8333, 0.4663], ["N", 1.0, 0.3333, 0.4663], ["Ga", 0.1667, 0.6667, 0.4253], ["Ga", 0.3333, 1.0, 0.4253], ["Ga", 0.1667, 0.1667, 0.4253], ["Ga", 0.3333, 0.5, 0.4253], ["Ga", 0.5, 0.8333, 0.4253], ["Ga", 0.5, 0.3333, 0.4253], ["Ga", 0.6667, 0.6667, 0.4253], ["Ga", 0.8333, 1.0, 0.4253], ["Ga", 0.6667, 0.1667, 0.4253], ["Ga", 0.8333, 0.5, 0.4253], ["Ga", 0.0, 0.8333, 0.4253], ["Ga", 1.0, 0.3333, 0.4253], ["N", 0.0, 0.5, 0.4118], ["N", 0.1667, 0.8333, 0.4118], ["N", 0.0, 0.0, 0.4118], ["N", 0.1667, 0.3333, 0.4118], ["N", 0.3333, 0.6667, 0.4118], ["N", 0.3333, 0.1667, 0.4118], ["N", 0.5, 0.5, 0.4118], ["N", 0.6667, 0.8333, 0.4118], ["N", 0.5, 0.0, 0.4118], ["N", 0.6667, 0.3333, 0.4118], ["N", 0.8333, 0.6667, 0.4118], ["N", 0.8333, 0.1667, 0.4118], ["Ga", 0.0, 0.5, 0.3708], ["Ga", 0.1667, 0.8333, 0.3708], ["Ga", 0.0, 0.0, 0.3708], ["Ga", 0.1667, 0.3333, 0.3708], ["Ga", 0.3333, 0.6667, 0.3708], ["Ga", 0.3333, 0.1667, 0.3708], ["Ga", 0.5, 0.5, 0.3708], ["Ga", 0.6667, 0.8333, 0.3708], ["Ga", 0.5, 0.0, 0.3708], ["Ga", 0.6667, 0.3333, 0.3708], ["Ga", 0.8333, 0.6667, 0.3708], ["Ga", 0.8333, 0.1667, 0.3708], ["N", 0.1667, 0.6667, 0.3573], ["N", 0.3333, 1.0, 0.3573], ["N", 0.1667, 0.1667, 0.3573], ["N", 0.3333, 0.5, 0.3573], ["N", 0.5, 0.8333, 0.3573], ["N", 0.5, 0.3333, 0.3573], ["N", 0.6667, 0.6667, 0.3573], ["N", 0.8333, 1.0, 0.3573], ["N", 0.6667, 0.1667, 0.3573], ["N", 0.8333, 0.5, 0.3573], ["N", 0.0, 0.8333, 0.3573], ["N", 1.0, 0.3333, 0.3573], ["H", 0.3333, 1.0, 0.3359], ["H", 0.1667, 0.1667, 0.3359], ["H", 0.3333, 0.5, 0.3359], ["H", 0.5, 0.8333, 0.3359], ["H", 0.6667, 0.6667, 0.3359], ["H", 0.6667, 0.1667, 0.3359], ["H", 0.8333, 0.5, 0.3359], ["H", 0.0, 0.8333, 0.3359], ["H", 1.0, 0.3333, 0.3359], ["Ga", 0.0002, 0.4991, 0.0042], ["Ga", 0.1562, 0.8237, 0.9988], ["Ga", 0.9902, 0.9899, 0.999], ["Ga", 0.1688, 0.3372, 0.9977], ["Ga", 0.3384, 0.6679, 0.9991], ["Ga", 0.3313, 0.1655, 0.0058], ["Ga", 0.4979, 0.501, 0.0008], ["Ga", 0.6658, 0.8371, 0.0], ["Ga", 0.4993, 0.0008, 0.9999], ["Ga", 0.6646, 0.3257, 0.9987], ["Ga", 0.8309, 0.6614, 0.0014], ["Ga", 0.8282, 0.1706, 0.9975], ["N", 0.1699, 0.6644, 0.0134], ["N", 0.3263, 0.9945, 0.0124], ["N", 0.1608, 0.1627, 0.0115], ["N", 0.3334, 0.5003, 0.014], ["N", 0.499, 0.8351, 0.014], ["N", 0.4994, 0.3332, 0.0137], ["N", 0.6657, 0.668, 0.0134], ["N", 0.8336, 0.0058, 0.0128], ["N", 0.6615, 0.1647, 0.0146], ["N", 0.8303, 0.493, 0.0139], ["N", 0.9949, 0.8296, 0.0147], ["N", 0.0011, 0.3321, 0.0128], ["Ga", 0.1685, 0.6671, 0.0545], ["Ga", 0.3328, 0.9976, 0.0544], ["Ga", 0.1638, 0.1661, 0.0541], ["Ga", 0.3332, 0.5004, 0.0543], ["Ga", 0.5001, 0.8335, 0.0543], ["Ga", 0.5017, 0.3349, 0.0549], ["Ga", 0.6666, 0.6677, 0.0543], ["Ga", 0.8332, 0.0014, 0.0537], ["Ga", 0.6665, 0.1665, 0.0544], ["Ga", 0.8322, 0.4988, 0.0549], ["Ga", 0.9995, 0.8333, 0.0547], ["Ga", 0.9998, 0.3317, 0.0541], ["N", 0.0, 0.5, 0.0679], ["N", 0.1667, 0.8333, 0.0679], ["N", 0.0, 0.0, 0.0679], ["N", 0.1667, 0.3333, 0.0679], ["N", 0.3333, 0.6667, 0.0679], ["N", 0.3333, 0.1667, 0.0679], ["N", 0.5, 0.5, 0.0679], ["N", 0.6667, 0.8333, 0.0679], ["N", 0.5, 0.0, 0.0679], ["N", 0.6667, 0.3333, 0.0679], ["N", 0.8333, 0.6667, 0.0679], ["N", 0.8333, 0.1667, 0.0679], ["Ga", 0.0, 0.5, 0.109], ["Ga", 0.1667, 0.8333, 0.109], ["Ga", 0.0, 0.0, 0.109], ["Ga", 0.1667, 0.3333, 0.109], ["Ga", 0.3333, 0.6667, 0.109], ["Ga", 0.3333, 0.1667, 0.109], ["Ga", 0.5, 0.5, 0.109], ["Ga", 0.6667, 0.8333, 0.109], ["Ga", 0.5, 0.0, 0.109], ["Ga", 0.6667, 0.3333, 0.109], ["Ga", 0.8333, 0.6667, 0.109], ["Ga", 0.8333, 0.1667, 0.109], ["N", 0.1667, 0.6667, 0.1224], ["N", 0.3333, 1.0, 0.1224], ["N", 0.1667, 0.1667, 0.1224], ["N", 0.3333, 0.5, 0.1224], ["N", 0.5, 0.8333, 0.1224], ["N", 0.5, 0.3333, 0.1224], ["N", 0.6667, 0.6667, 0.1224], ["N", 0.8333, 1.0, 0.1224], ["N", 0.6667, 0.1667, 0.1224], ["N", 0.8333, 0.5, 0.1224], ["N", 0.0, 0.8333, 0.1224], ["N", 1.0, 0.3333, 0.1224], ["Ga", 0.1667, 0.6667, 0.1635], ["Ga", 0.3333, 1.0, 0.1635], ["Ga", 0.1667, 0.1667, 0.1635], ["Ga", 0.3333, 0.5, 0.1635], ["Ga", 0.5, 0.8333, 0.1635], ["Ga", 0.5, 0.3333, 0.1635], ["Ga", 0.6667, 0.6667, 0.1635], ["Ga", 0.8333, 1.0, 0.1635], ["Ga", 0.6667, 0.1667, 0.1635], ["Ga", 0.8333, 0.5, 0.1635], ["Ga", 0.0, 0.8333, 0.1635], ["Ga", 1.0, 0.3333, 0.1635], ["N", 0.0, 0.5, 0.1769], ["N", 0.1667, 0.8333, 0.1769], ["N", 0.0, 0.0, 0.1769], ["N", 0.1667, 0.3333, 0.1769], ["N", 0.3333, 0.6667, 0.1769], ["N", 0.3333, 0.1667, 0.1769], ["N", 0.5, 0.5, 0.1769], ["N", 0.6667, 0.8333, 0.1769], ["N", 0.5, 0.0, 0.1769], ["N", 0.6667, 0.3333, 0.1769], ["N", 0.8333, 0.6667, 0.1769], ["N", 0.8333, 0.1667, 0.1769], ["Ga", 0.0, 0.5, 0.218], ["Ga", 0.1667, 0.8333, 0.218], ["Ga", 0.0, 0.0, 0.218], ["Ga", 0.1667, 0.3333, 0.218], ["Ga", 0.3333, 0.6667, 0.218], ["Ga", 0.3333, 0.1667, 0.218], ["Ga", 0.5, 0.5, 0.218], ["Ga", 0.6667, 0.8333, 0.218], ["Ga", 0.5, 0.0, 0.218], ["Ga", 0.6667, 0.3333, 0.218], ["Ga", 0.8333, 0.6667, 0.218], ["Ga", 0.8333, 0.1667, 0.218], ["N", 0.1667, 0.6667, 0.2314], ["N", 0.3333, 1.0, 0.2314], ["N", 0.1667, 0.1667, 0.2314], ["N", 0.3333, 0.5, 0.2314], ["N", 0.5, 0.8333, 0.2314], ["N", 0.5, 0.3333, 0.2314], ["N", 0.6667, 0.6667, 0.2314], ["N", 0.8333, 1.0, 0.2314], ["N", 0.6667, 0.1667, 0.2314], ["N", 0.8333, 0.5, 0.2314], ["N", 0.0, 0.8333, 0.2314], ["N", 1.0, 0.3333, 0.2314], ["H", 0.3333, 1.0, 0.2528], ["H", 0.1667, 0.1667, 0.2528], ["H", 0.3333, 0.5, 0.2528], ["H", 0.5, 0.8333, 0.2528], ["H", 0.6667, 0.6667, 0.2528], ["H", 0.6667, 0.1667, 0.2528], ["H", 0.8333, 0.5, 0.2528], ["H", 0.0, 0.8333, 0.2528], ["H", 1.0, 0.3333, 0.2528], ["O", 0.3808, 0.3028, 0.761], ["Ga", 0.2065, 0.8378, 0.8996], ["O", 0.3333, 0.9951, 0.8761], ["O", 0.6546, 0.0234, 0.9218], ["O", 0.1949, 0.3646, 0.9606], ["O", 0.575, 0.9671, 0.6692], ["O", 0.7168, 0.7974, 0.7579], ["Al", 0.0159, 0.4936, 0.6946], ["O", 0.2112, 0.8601, 0.7719], ["O", 0.6018, 0.2408, 0.8555], ["Ga", 0.348, 0.5082, 0.9453], ["Ga", 0.5697, 0.339, 0.886], ["Al", 0.3752, 0.6921, 0.9], ["O", 0.419, 0.526, 0.8431], ["O", 0.6257, 0.7287, 0.6754], ["O", 0.8516, 0.1483, 0.6283], ["Al", 0.6824, 0.9082, 0.6845], ["Ga", 0.8036, 0.478, 0.6495], ["O", 0.4703, 0.3421, 0.8138], ["O", 0.0861, 0.0027, 0.8687], ["Ga", 0.4268, 0.9234, 0.8558], ["Al", 0.9041, 0.415, 0.8062], ["Al", 0.6747, 0.9193, 0.8937], ["Ga", 0.5819, 0.3313, 0.7734], ["O", 0.0438, 0.8684, 0.6776], ["O", 0.7581, 0.3028, 0.6746], ["O", 0.863, 0.2353, 0.867], ["Ga", 0.2938, 0.7383, 0.7081], ["O", 0.5431, 0.7722, 0.915], ["Al", 0.6614, 0.1684, 0.9414], ["O", 0.3855, 0.424, 0.6773], ["O", 0.327, 0.5133, 0.9054], ["O", 0.517, 0.8972, 0.7669], ["O", 0.6629, 0.5055, 0.6687], ["O", 0.7246, 0.8305, 0.6257], ["O", 0.4224, 0.5846, 0.7759], ["Ga", 0.9949, 0.3274, 0.6422], ["Al", 0.9571, 0.8922, 0.894], ["Ga", 0.9617, 0.5564, 0.7453], ["O", 0.6446, 0.5308, 0.7846], ["Al", 0.6786, 0.6561, 0.645], ["Ga", 0.4046, 0.8525, 0.6468], ["Al", 0.324, 0.1976, 0.796], ["O", 0.5974, 0.7387, 0.8121], ["O", 0.1274, 0.7089, 0.8718], ["O", 0.3942, 0.9187, 0.7198], ["Ga", 0.5991, 0.155, 0.6547], ["Al", 0.4959, 0.588, 0.6944], ["O", 0.8116, 0.2213, 0.9628], ["Al", 0.1864, 0.1736, 0.7438], ["Al", 0.9843, 0.1629, 0.7933], ["O", 0.5281, 0.5186, 0.6269], ["Al", 0.7124, 0.6425, 0.885], ["O", 0.6489, 0.4986, 0.8594], ["O", 0.39, 0.7405, 0.8649], ["O", 0.7206, 0.3327, 0.7978], ["O", 0.9624, 0.0743, 0.8259], ["O", 0.9137, 0.6942, 0.7528], ["Al", 0.5626, 0.9894, 0.735], ["Ga", 0.3976, 0.0871, 0.7092], ["Al", 0.8588, 0.9932, 0.6387], ["O", 0.3834, 0.682, 0.9614], ["O", 0.8197, 0.7575, 0.9212], ["O", 0.33, 0.8018, 0.9182], ["O", 0.2177, 0.3389, 0.7276], ["O", 0.94, 0.4403, 0.6254], ["Ga", 0.9803, 0.6766, 0.8509], ["O", 0.0808, 0.8767, 0.9166], ["Al", 0.8047, 0.8965, 0.9391], ["O", 0.3751, 0.2724, 0.8807], ["O", 0.8558, 0.9782, 0.9048], ["O", 0.6112, 0.9969, 0.8684], ["Ga", 0.4905, 0.361, 0.6528], ["O", 0.8524, 0.0925, 0.7696], ["Al", 0.6953, 0.1796, 0.8766], ["O", 0.1428, 0.1639, 0.7808], ["O", 0.4855, 0.0227, 0.6265], ["Ga", 0.7122, 0.3237, 0.7121], ["Ga", 0.3852, 0.947, 0.7868], ["Al", 0.053, 0.9828, 0.8319], ["O", 0.3439, 0.2201, 0.6274], ["O", 0.8982, 0.4007, 0.7222], ["O", 0.1382, 0.1821, 0.6763], ["O", 0.4716, 0.1878, 0.6758], ["O", 0.2392, 0.0926, 0.8266], ["O", 0.6894, 0.4265, 0.7404], ["Ga", 0.3877, 0.4636, 0.7468], ["Ga", 0.5245, 0.7193, 0.8467], ["O", 0.0188, 0.0219, 0.6247], ["Ga", 0.5024, 0.5269, 0.8077], ["O", 0.8152, 0.6236, 0.9635], ["O", 0.3788, 0.7025, 0.6275], ["O", 0.4992, 0.4958, 0.9617], ["O", 0.8851, 0.7392, 0.872], ["Al", 0.5626, 0.7693, 0.7778], ["O", 0.4158, 0.8932, 0.8195], ["O", 0.3675, 0.6244, 0.7066], ["O", 0.4361, 0.1334, 0.7814], ["O", 0.9473, 0.9269, 0.962], ["O", 0.1466, 0.3241, 0.6258], ["O", 0.0068, 0.8098, 0.8193], ["O", 0.6255, 0.4963, 0.9099], ["O", 0.9799, 0.3063, 0.8113], ["O", 0.0047, 0.5567, 0.7826], ["O", 0.6686, 0.8675, 0.9622], ["Al", 0.9661, 0.7804, 0.946], ["O", 0.8216, 0.6427, 0.628], ["O", 0.509, 0.011, 0.9617], ["O", 0.8583, 0.9882, 0.6748], ["O", 0.8809, 0.5039, 0.8348], ["O", 0.693, 0.9607, 0.72], ["O", 0.6298, 0.3161, 0.9605], ["O", 0.242, 0.0891, 0.7193], ["O", 0.0926, 0.7618, 0.9645], ["Al", 0.2724, 0.1077, 0.864], ["Ga", 0.1721, 0.1777, 0.6392], ["Ga", 0.05, 0.0086, 0.6955], ["O", 0.6649, 0.7686, 0.8723], ["Al", 0.2128, 0.3544, 0.6905], ["Al", 0.8261, 0.9722, 0.7446], ["Ga", 0.6664, 0.3915, 0.8311], ["O", 0.5543, 0.5596, 0.7266], ["O", 0.1169, 0.6219, 0.7204], ["Al", 0.5131, 0.8692, 0.9422], ["Ga", 0.6516, 0.485, 0.947], ["O", 0.1498, 0.2928, 0.859], ["O", 0.9974, 0.0387, 0.7302], ["Ga", 0.0407, 0.7508, 0.7853], ["Ga", 0.3166, 0.4054, 0.8724], ["O", 0.0813, 0.3953, 0.6776], ["O", 0.6488, 0.2455, 0.9075], ["O", 0.6435, 0.3203, 0.6288], ["O", 0.972, 0.5872, 0.6708], ["Al", 0.986, 0.232, 0.8466], ["O", 0.5815, 0.1553, 0.7272], ["Al", 0.0962, 0.7671, 0.6604], ["O", 0.1602, 0.8165, 0.6269], ["O", 0.2609, 0.7883, 0.673], ["Ga", 0.7157, 0.6212, 0.7511]]}, "definitions": "The barrier for holes is the channel's valence edge less the insulator's, and that for electrons is the insulator's conduction edge less the channel's. By our own rule, the glass's valence edge passes over one filled level for every 20 anions, which in oxides usually puts it 0.2 to 0.7 eV under the highest, and with nitrogen can put it further. Its conduction edge passes over up to as many empty levels that are spread over fewer than ten atoms.", "notes_on_the_results": {"known_limit": "Against 12 measured cases on GaN and SiC, ten of this method's conduction edges were within about 0.8 eV, as often high as low. MgO's was about 3 eV too low, and that of an oxide of Al and Ti 1.5 eV too high. So a change in the barrier for electrons between insulators was no better than predicting none. "}, "run_times": ["r²SCAN and HSE06 on the channel's crystal (4 atoms): 11 s on 16 vCPUs (Intel Xeon).", "melt, quench and vibrations of the glass with PET-MAD, 6 runs (125 atoms): 2,563 to 3,198 s each on 4 vCPUs (AMD EPYC).", "r²SCAN relaxation of the glass in the DFT code, 6 runs (125 atoms): 83 to 258 s each on 16 vCPUs (AMD EPYC).", "levels of the glass in the DFT code, once with HSE06 and twice with dielectric-dependent PBE0, 6 runs (125 atoms): 264 to 330 s each on 16 vCPUs (AMD EPYC).", "melt and quench of the insulator on the channel with PET-MAD, 10 runs (307 atoms): 721 to 1,979 s each on 16 vCPUs (AMD EPYC, Intel Xeon).", "r²SCAN relaxation of the stack in the DFT code, 10 runs (397 atoms): 374 to 680 s each on 16 vCPUs (AMD EPYC, Intel Xeon)."]}